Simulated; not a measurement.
{"formula": "Ba3CoSb2O9", "space_group": "P-3m1", "property": "electronic permittivity and Born charges", "method": {"name": "HSE06 perturbation theory, with the ions held, on the structure from r²SCAN+U (U = 2.3 eV on Co), in its magnetic order and averaged over that order's domains", "program": "dft", "known_error": "In our tests of HSE06 on 15 magnetic insulators, beside four in which it gave no value or didn't finish, the electronic permittivity was typically 6% from the measured one, and no crystal's mean error was much over 10%, except in two compounds of Eu, whose values were 20 and 51% too high."}, "notes": ["The indices and the reflectance, at normal incidence, hold well below the gap and above the vibrations, and the polarisability is by Clausius and Mossotti's relation. A single permittivity is a mean over directions, and the single index and the reflectance follow from the mean electronic permittivity. The principal indices are listed lowest first, and the birefringence is their spread.", "Tensors have x along a and y in the plane of a and b, and a Born tensor is that of the atom at its site's listed position, with a row for each direction of the field. An element's sites are numbered in the structure's order.", "The structure's stability wasn't tested in HSE06.", "The values leave out spin–orbit coupling.", "The remaining notes are on the crystal's structure and ground state.", "In our tests on oxides, the gap in r²SCAN with a U missed measured ones by 0.5 eV on average, and was about as often too wide as too narrow.", "r²SCAN+U can choose the wrong magnetic order, or give one to a crystal that really has none."], "caution": "Some of these results are doubtful; see the notes after them.", "structure": {"cell": {"a": 5.777, "c": 7.121}, "sites": [["Ba", "1a", 0, 0, 0], ["Ba", "2d", "1/3", "2/3", 0.3447], ["Co", "1b", 0, 0, 0.5], ["Sb", "2d", "1/3", "2/3", 0.8283], ["O", "3e", 0.5, 0, 0], ["O", "6i", 0.1708, 0.8292, 0.6779]], "relaxed_in": "r²SCAN+U (U = 2.3 eV on Co)", "starting_structure": "a calculated one from the Alexandria database"}, "values": {"electronic_permittivity": 4.23, "refractive_index": 2.06, "principal_refractive_indices": [2.05, 2.05, 2.068], "birefringence": 0.019, "reflectance_below_the_gap": 0.119, "electronic_polarisability_Å3_per_formula_unit": 25.5, "electronic_permittivity_tensor": [[4.2, 0, 0], [0, 4.2, 0], [0, 0, 4.28]], "born_charges_e": [{"site": "Ba1", "mean": 2.73, "tensor": [[2.79, 0, 0], [0, 2.79, 0], [0, 0, 2.63]]}, {"site": "Ba2", "mean": 2.79, "tensor": [[2.77, 0, 0], [0, 2.77, 0], [0, 0, 2.82]]}, {"site": "Co", "mean": 2.66, "tensor": [[2.51, 0, 0], [0, 2.51, 0], [0, 0, 2.95]]}, {"site": "Sb", "mean": 5.01, "tensor": [[5.05, 0, 0], [0, 5.05, 0], [0, 0, 4.94]]}, {"site": "O1", "mean": -2.49, "tensor": [[-1.81, 0, 0], [0, -3.21, -1.04], [0, -1.06, -2.46]]}, {"site": "O2", "mean": -2.25, "tensor": [[-2.4, 0.29, -0.36], [0.29, -2.07, 0.21], [-0.41, 0.23, -2.29]]}]}, "ground_state": {"method": "r²SCAN+U", "program": "dft", "energy_above_hull_meV_per_atom": 0, "magnetic_order": "antiferromagnetic"}, "notes_on_the_results": {"notes": ["Those differ slightly, which adds to the error of any difference between the runs, and can by itself fail a check.", "The field's first k-mesh was too coarse, so HSE06's response is from a finer one.", "Where the gap without exact exchange is narrow or closed, as it is here, HSE06's electronic permittivity can be far off."]}, "run_times": {"this_property": ["HSE06 single point (30 atoms, 24 k-points, spin-polarised): 23 min on 16 vCPUs (Intel Xeon).", "HSE06 DFPT permittivity and Born charges with their ground state (30 atoms, 24 k-points, spin-polarised): 2.4 h on 32 vCPUs (Intel Xeon).", "PBEsol+U single point, 2 runs (30 atoms, 24 k-points, spin-polarised): 18 to 43 s each on 4 vCPUs (Intel Xeon).", "PBEsol+U single point (30 atoms, 108 k-points, spin-polarised): 33 s on 16 vCPUs (Intel Xeon).", "PBEsol+U search for the lowest filling of the orbitals (30 atoms, 9 k-points, spin-polarised, light settings): 84 s on 4 vCPUs (Intel Xeon).", "PBEsol+U single point with band energies, 2 runs (30 atoms, 108 k-points, spin-polarised): 24 s (bands at 12 k-points) and 81 s (bands at 103 k-points) on 16 vCPUs (Intel Xeon).", "HSE06 DFPT permittivity and Born charges with their ground state (30 atoms, 72 k-points, further k-points of its own for the field's response, spin-polarised): 58 min on 32 vCPUs (Intel Xeon).", "Together these used 115 vCPU-hours."]}}